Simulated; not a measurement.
{"formula": "MgRuNbO6", "space_group": "P4_2nm", "property": "Bader charges", "method": {"name": "r²SCAN, with Bader's analysis of the density", "program": "our DFT code", "known_error": "In our tests on over 100 crystals, our DFT code's and VASP's mean charges of an element differed by 0.01 e in the median, and by about 0.3 e at most, in perchlorates, where our DFT code's match a calculation with all the electrons."}, "notes": ["A Bader charge is not an oxidation state: in a salt it's usually smaller, and in an alloy it also counts how the atoms share the space.", "Our own script averages the atoms' charges, and gives any maximum of the density on a bond between two like atoms of a non-metal or metalloid to those atoms.", "The remaining notes are on the crystal's structure and ground state.", "r²SCAN can choose the wrong magnetic order, or give one to a crystal that really has none."], "caution": "The crystal's structure or ground state is in some doubt; see the notes after the results.", "values": {"mean_charges_e": {"Mg": 1.77, "Ru": 2.21, "Nb": 2.89, "O": -1.14}, "mean_basin_volumes_Å3": {"Mg": 4.6, "Ru": 9.7, "Nb": 9.0, "O": 12.7}}, "structure": {"cell": {"a": 4.684, "c": 9.078}, "sites": [["Mg", "2a", 0, 0, 0], ["Ru", "2a", 0, 0, 0.3308], ["Nb", "2a", 0, 0, 0.6688], ["O", "4c", 0.1883, 0.1883, 0.4953], ["O", "4c", 0.1985, 0.1985, 0.1753], ["O", "4c", 0.2051, 0.2051, 0.823]], "relaxed_in": "r²SCAN", "starting_structure": "a calculated one from the Alexandria database"}, "ground_state": {"method": "r²SCAN", "program": "our DFT code", "energy_above_hull_meV_per_atom": 44, "magnetic_order": "antiferromagnetic"}, "notes_on_the_results": {"notes": ["The remaining notes are on the crystal's structure and ground state.", "Without a U, the gap in r²SCAN of a compound with moments on an open d shell can be several times too narrow.", "The ground state leaves out spin–orbit coupling, which is strong on Ru, and can change or remove the moments, and with them the order and any gap."]}, "run_times": {"this_property": ["Our DFT code, r²SCAN single point with Bader charges (36 atoms, 100 k-points, spin-polarised): 32 s on 16 vCPUs (AMD EPYC)."]}}